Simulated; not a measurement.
{"formula": "Fr2LiSmI6", "space_group": "Fm-3m", "property": "band gap", "method": {"name": "HSE06, without phonons or spin–orbit coupling, but for the values that name the coupling", "program": "our DFT code", "known_error": "In our tests on six semiconductors with 4f electrons in the core, HSE06's gap was narrower than the measured one, mostly an edge of absorption, by 0.35 eV on average and by up to 0.6."}, "notes": ["Real 4f levels can lie within the gap, and absorb light below it.", "The remaining notes are on the crystal's structure and ground state.", "Nearly all the compounds of Fr from which the hull is built are copies of like elements' compounds, so a missing competing phase is likelier than usual.", "Sm is calculated as trivalent, with its 4f electrons held in the core, so their moment and levels are left out. Its PAW file is pslibrary's, regenerated with an added f projector that was set by agreement with VASP.", "Sm's empty 4f level may really lie below the conduction band, and narrow the gap.", "The ground state's values with spin–orbit coupling are our DFT code's without it, plus the changes that VASP finds in r²SCAN, since our DFT code can't add it with our PAW files that hold 4f electrons in the core."], "caution": "The crystal's structure or ground state is in some doubt; see the notes after the results.", "structure": {"cell": {"a": 11.98}, "sites": [["Fr", "8c", 0.25, 0.25, 0.25], ["Li", "4a", 0, 0, 0], ["Sm", "4b", 0.5, 0.5, 0.5], ["I", "24e", 0.2456, 0, 0]], "relaxed_in": "r²SCAN+rVV10", "starting_structure": "a guess, made by putting other elements into another crystal's structure, with its cell estimated from like compounds, by learned potentials and a fit to DFT's volumes"}, "values": {"band_gap_eV": 3.93, "gap_type": "direct", "valence_top_at": "Γ", "conduction_bottom_at": "Γ", "least_direct_gap_eV": 3.93, "band_gap_with_spin_orbit_eV": 3.68, "least_direct_gap_with_spin_orbit_eV": 3.68}, "ground_state": {"method": "r²SCAN+rVV10", "program": "our DFT code", "energy_above_hull_meV_per_atom": 0, "band_gap_eV": 3.36, "band_gap_with_spin_orbit_eV": 3.11, "magnetic_order_without_4f_moments": "none"}, "notes_on_the_results": {"notes": ["The gap with spin–orbit coupling is HSE06's, less the 0.25 eV that the coupling takes from the gap in VASP's r²SCAN on this structure. That is only an estimate, and may be too wide, since VASP's band edges weren't searched for. The least direct gap with it is estimated in the same way. The coupling can't be added in our DFT code, since our PAW files with 4f electrons in the core are only scalar-relativistic.", "The remaining notes are on the crystal's structure and ground state.", "The ground state's band edges weren't searched for again with spin–orbit coupling, so its gap with that may be too wide."]}, "run_times": {"this_property": ["Our DFT code, HSE06 single point with band energies (10 atoms, 16 k-points, bands at 2 k-points): 60 s on 32 vCPUs (Intel Xeon)."]}}